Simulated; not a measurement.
{"formula": "Sr5Cr3O12Cl", "space_group": "P6_3", "property": "Bader charges", "method": {"name": "r²SCAN+U (U = 1 eV on Cr), with Bader's analysis of the density", "program": "our DFT code", "known_error": "In our tests on over 100 crystals, our DFT code's and VASP's mean charges of an element differed by 0.01 e in the median, and by about 0.3 e at most, in perchlorates, where our DFT code's match a calculation with all the electrons."}, "notes": ["A Bader charge is not an oxidation state: in a salt it's usually smaller, and in an alloy it also counts how the atoms share the space.", "Our own script averages the atoms' charges, and gives any maximum of the density on a bond between two like atoms of a non-metal or metalloid to those atoms.", "The remaining notes are on the crystal's structure and ground state.", "r²SCAN+U can choose the wrong magnetic order, or give one to a crystal that really has none."], "caution": "The crystal's structure or ground state is in some doubt; see the notes after the results.", "values": {"mean_charges_e": {"Sr": 1.66, "Cr": 2.07, "Cl": -0.83, "O": -1.14}, "mean_basin_volumes_Å3": {"Sr": 16.9, "Cr": 7.7, "Cl": 28.7, "O": 15.7}}, "structure": {"cell": {"a": 10.128, "c": 7.32}, "sites": [["Sr", "2b", "1/3", "2/3", 0.0023], ["Sr", "2b", "1/3", "2/3", 0.5], ["Sr", "6c", 0.0032, 0.2537, 0.2502], ["Cr", "6c", 0.0324, 0.4058, 0.7489], ["Cl", "2a", 0, 0, 0.0066], ["O", "6c", 0.094, 0.3527, 0.9349], ["O", "6c", 0.0985, 0.3588, 0.5626], ["O", "6c", 0.1297, 0.6001, 0.7516], ["O", "6c", 0.1612, 0.6821, 0.2508]], "relaxed_in": "r²SCAN+U (U = 1 eV on Cr)", "starting_structure": "a measured one from the Crystallography Open Database"}, "ground_state": {"method": "r²SCAN+U", "program": "our DFT code", "energy_above_hull_meV_per_atom": 0, "magnetic_order": "ferromagnetic", "kind_of_order_is_decided_in_this_method": false}, "notes_on_the_results": {"notes": ["The remaining notes are on the crystal's structure and ground state.", "The magnetic order is undecided, since the lowest states are too close to rank with confidence.", "In our tests on oxides of tetravalent or pentavalent Cr, so narrow a gap in r²SCAN with a U was typically a quarter of HSE06's. So it may be several times too narrow, though the only one that we could set against measurement was too wide."]}, "run_times": {"this_property": ["Our DFT code, r²SCAN+U single point with Bader charges (42 atoms, 80 k-points, spin-polarised): 88 s on 16 vCPUs (AMD EPYC)."]}}